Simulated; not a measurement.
{"formula": "BaMgAuGa2", "space_group": "Imm2", "property": "electric field gradients and quadrupole couplings", "method": {"name": "r²SCAN", "program": "dft", "known_error": "These runs use's own PAW data, which differ from the ground state's."}, "notes": ["The gradients are for atoms at rest. Vzz is the tensor's principal value of largest size. A coupling is the size of eQVzz/h, for the isotope's tabulated quadrupole moment Q (Stone, IAEA, INDC(NDS)-0833, 2021). A site's number counts its element's sites in the structure's order.", "Spin–orbit coupling is left out, which can move the gradients at and beside Au. In our tests it moved some heavy elements' by next to nothing, and Bi's in Bi₂Se₃ by over half."], "caution": "Some of these results are doubtful; see the notes after them.", "values": {"sites": {"Ba": {"Vzz_1e21_V_per_m2": 7.25, "asymmetry": 0.46, "isotope": "137Ba", "quadrupole_coupling_size_MHz": 41.4, "highest_NQR_line_MHz": 21.4}, "Mg": {"Vzz_1e21_V_per_m2": 0.15, "asymmetry": 0.29, "isotope": "25Mg", "quadrupole_coupling_size_MHz": 0.737, "highest_NQR_line_MHz": 0.218}, "Au": {"Vzz_1e21_V_per_m2": 22.1, "asymmetry": 0.16, "Vzz_axis": "along a", "isotope": "197Au", "quadrupole_coupling_size_MHz": 292, "highest_NQR_line_MHz": 147}, "Ga1": {"Vzz_1e21_V_per_m2": 2.33, "asymmetry": 0.81, "isotope": "69Ga", "quadrupole_coupling_size_MHz": 9.62, "highest_NQR_line_MHz": 5.31}, "Ga2": {"Vzz_1e21_V_per_m2": 2.18, "asymmetry": 0.47, "isotope": "69Ga", "quadrupole_coupling_size_MHz": 9.03, "highest_NQR_line_MHz": 4.68}}}, "structure": {"cell": {"a": 4.446, "b": 4.626, "c": 11.5}, "sites": [["Ba", "2a", 0, 0, 0], ["Mg", "2b", 0, 0.5, 0.2519], ["Au", "2a", 0, 0, 0.6177], ["Ga", "2a", 0, 0, 0.3828], ["Ga", "2b", 0, 0.5, 0.7517]], "relaxed_in": "r²SCAN", "starting_structure": "a calculated one from the Alexandria database"}, "ground_state": {"method": "r²SCAN", "program": "dft", "energy_above_hull_meV_per_atom": 30, "magnetic_order": "none"}, "notes_on_the_results": {"notes": ["By Löwdin's projections in the DFT code, Au's d orbitals hold 9.67 electrons, and dxy + dx²−y² − (dxz + dyz)/2 − dz² is −0.02, with z along the axis of Vzz. These counts move charge from anions to cations, so they compare only between sites with like neighbours, and to about 0.03 electron. A positive imbalance makes Vzz more positive, but uneven p orbitals, which aren't counted, often outweigh it.", "The gradient at Au is less sure than the known error says. Those of linear gold(I) were 11 to 38% too small, and those of square-planar gold(III) up to 1.9 mm/s off, most of all where the measured one is near zero.", "At Ba, Mg, Ga1 and Ga2, a coarser mesh of k-points may change the gradient by up to a quarter, or by 0.04 × 10²¹ V/m² where it is small.", "Where the asymmetry is near 1, Vzz's sign and axis say little."]}, "run_times": {"this_property": ["r²SCAN single point with electric field gradients (5 atoms, 3,600 k-points): 2.8 min on 4 vCPUs (Intel Xeon).", "r²SCAN single point with electric field gradients on a coarser k-mesh as a check (5 atoms, 1,600 k-points): 75 s on 4 vCPUs (Intel Xeon).", "r²SCAN single point (5 atoms, 864 k-points): 42 s on 4 vCPUs (AMD EPYC).", "Together these used 19 vCPU-minutes."]}}